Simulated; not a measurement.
{"material": "amorphous B₂O₃ on GaN", "family": "amorphous insulators on GaN and silicon carbide", "design": {"channel": "GaN", "host": "B", "guest": null, "share": 0.2, "nitrogen": 0}, "what": "one periodic stack of amorphous B₂O₃ and GaN(0001), with two interfaces", "formula": "Ga120B56H18N120O93", "method": "Quenched from the melt with the learned potential PET-MAD, and partly relaxed in r²SCAN with the channel's inner planes held. The barriers use this stack's line-up, HSE06 edges for the channel, and dielectric-dependent PBE0 edges for the vibrating glass. The channel is two mirrored halves, whose backs are capped with hydrogen and face each other across a gap.", "check_against_measurements": {"summary": "Barriers for holes were compared with 18 photoemission values from three groups, mostly of simple oxides on GaN. A change of insulator within one group's values was 0.63 eV off, against 1.03 eV for predicting no change, but among the metal oxides alone it was hardly better than predicting no change. Barriers for electrons failed the same check (1.6 eV off, no better than no change), and oxynitrides, the interface's own dipole and the other properties are unchecked.", "properties": {"barrier for holes": {"bar": "missed, with an error in a change of 0.63 eV, where 0.5 was allowed and predicting no change gives 1.03", "least_change_taken_as_resolved": "0.65 eV"}}, "failed": {"barrier for electrons": "an error in a change of 1.63 eV, against a bar of 0.50 and 1.60 for predicting no change"}}, "known_limit": "Against 12 measured cases on GaN and SiC, ten of this method's conduction edges were within about 0.8 eV, as often high as low. MgO's was about 3 eV too low, and that of an oxide of Al and Ti 1.5 eV too high. So a change in the barrier for electrons between insulators was no better than predicting none.", "caveats": ["By our own rule, a cell is partly crystallised if its cations' strongest Bragg peak is over half a perfect crystal's. Glassy ones have 0.15 to 0.4 of it, and some lie between.", "The hybrid's gaps of these glasses can miss those of real films by about 2 eV either way. Silica's is 9.9 eV against a measured 8.9 (Afanas'ev and Stesmans, 2000), and MgO's barriers on GaN are 2.3 eV for holes and 0.1 for electrons, against a measured 1.2 and 2.8 (Supardan and colleagues, 2019)."], "quench_ps": 13.8, "partly_crystallised": false, "strongest_bragg_peak_of_the_cations": 0.148, "barriers_ev": {"electrons": 4.657, "holes": 2.573}, "r2scan_gap_at_one_k_point_ev": 2.264, "largest_force_left_ev_angstrom": 0.063, "structure_from_learned_potential": {"lattice_angstrom": [[9.567, 5.524, 0.0], [-9.567, 5.524, 0.0], [0.0, 0.0, 49.469]], "sites_fractional": [["Ga", 0.9933, 0.4971, 0.5667], ["Ga", 0.168, 0.8397, 0.5658], ["Ga", 0.0066, 0.0193, 0.5673], ["Ga", 0.1694, 0.3435, 0.5636], ["Ga", 0.3317, 0.6666, 0.5666], ["Ga", 0.3308, 0.1646, 0.5666], ["Ga", 0.5004, 0.5018, 0.5657], ["Ga", 0.6637, 0.8384, 0.5675], ["Ga", 0.4875, 0.9906, 0.5696], ["Ga", 0.66, 0.3313, 0.5658], ["Ga", 0.8423, 0.6754, 0.5683], ["Ga", 0.8302, 0.1692, 0.5659], ["N", 0.1614, 0.6653, 0.5545], ["N", 0.3335, 0.0011, 0.5528], ["N", 0.1704, 0.1765, 0.5533], ["N", 0.337, 0.5052, 0.5524], ["N", 0.4958, 0.8323, 0.5538], ["N", 0.4946, 0.3321, 0.5533], ["N", 0.6722, 0.6731, 0.5559], ["N", 0.8345, 0.004, 0.5547], ["N", 0.6593, 0.16, 0.5549], ["N", 0.8283, 0.5019, 0.5543], ["N", 0.0035, 0.8475, 0.5549], ["N", 0.9976, 0.3344, 0.5532], ["Ga", 0.1662, 0.6662, 0.5149], ["Ga", 0.3343, 0.0002, 0.5142], ["Ga", 0.1674, 0.1673, 0.5142], ["Ga", 0.3344, 0.5012, 0.5137], ["Ga", 0.4993, 0.8337, 0.5148], ["Ga", 0.4987, 0.3326, 0.5143], ["Ga", 0.6681, 0.6681, 0.5154], ["Ga", 0.8336, 0.0002, 0.5148], ["Ga", 0.6646, 0.1645, 0.5151], ["Ga", 0.8325, 0.5004, 0.5148], ["Ga", 0.0006, 0.8355, 0.515], ["Ga", 0.9993, 0.3335, 0.514], ["N", 0.0, 0.5, 0.5017], ["N", 0.1667, 0.8333, 0.5017], ["N", 0.0, 0.0, 0.5017], ["N", 0.1667, 0.3333, 0.5017], ["N", 0.3333, 0.6667, 0.5017], ["N", 0.3333, 0.1667, 0.5017], ["N", 0.5, 0.5, 0.5017], ["N", 0.6667, 0.8333, 0.5017], ["N", 0.5, 0.0, 0.5017], ["N", 0.6667, 0.3333, 0.5017], ["N", 0.8333, 0.6667, 0.5017], ["N", 0.8333, 0.1667, 0.5017], ["Ga", 0.0, 0.5, 0.4622], ["Ga", 0.1667, 0.8333, 0.4622], ["Ga", 0.0, 0.0, 0.4622], ["Ga", 0.1667, 0.3333, 0.4622], ["Ga", 0.3333, 0.6667, 0.4622], ["Ga", 0.3333, 0.1667, 0.4622], ["Ga", 0.5, 0.5, 0.4622], ["Ga", 0.6667, 0.8333, 0.4622], ["Ga", 0.5, 0.0, 0.4622], ["Ga", 0.6667, 0.3333, 0.4622], ["Ga", 0.8333, 0.6667, 0.4622], ["Ga", 0.8333, 0.1667, 0.4622], ["N", 0.1667, 0.6667, 0.4492], ["N", 0.3333, 1.0, 0.4492], ["N", 0.1667, 0.1667, 0.4492], ["N", 0.3333, 0.5, 0.4492], ["N", 0.5, 0.8333, 0.4492], ["N", 0.5, 0.3333, 0.4492], ["N", 0.6667, 0.6667, 0.4492], ["N", 0.8333, 1.0, 0.4492], ["N", 0.6667, 0.1667, 0.4492], ["N", 0.8333, 0.5, 0.4492], ["N", 0.0, 0.8333, 0.4492], ["N", 1.0, 0.3333, 0.4492], ["Ga", 0.1667, 0.6667, 0.4097], ["Ga", 0.3333, 1.0, 0.4097], ["Ga", 0.1667, 0.1667, 0.4097], ["Ga", 0.3333, 0.5, 0.4097], ["Ga", 0.5, 0.8333, 0.4097], ["Ga", 0.5, 0.3333, 0.4097], ["Ga", 0.6667, 0.6667, 0.4097], ["Ga", 0.8333, 1.0, 0.4097], ["Ga", 0.6667, 0.1667, 0.4097], ["Ga", 0.8333, 0.5, 0.4097], ["Ga", 0.0, 0.8333, 0.4097], ["Ga", 1.0, 0.3333, 0.4097], ["N", 0.0, 0.5, 0.3967], ["N", 0.1667, 0.8333, 0.3967], ["N", 0.0, 0.0, 0.3967], ["N", 0.1667, 0.3333, 0.3967], ["N", 0.3333, 0.6667, 0.3967], ["N", 0.3333, 0.1667, 0.3967], ["N", 0.5, 0.5, 0.3967], ["N", 0.6667, 0.8333, 0.3967], ["N", 0.5, 0.0, 0.3967], ["N", 0.6667, 0.3333, 0.3967], ["N", 0.8333, 0.6667, 0.3967], ["N", 0.8333, 0.1667, 0.3967], ["Ga", 0.0, 0.5, 0.3572], ["Ga", 0.1667, 0.8333, 0.3572], ["Ga", 0.0, 0.0, 0.3572], ["Ga", 0.1667, 0.3333, 0.3572], ["Ga", 0.3333, 0.6667, 0.3572], ["Ga", 0.3333, 0.1667, 0.3572], ["Ga", 0.5, 0.5, 0.3572], ["Ga", 0.6667, 0.8333, 0.3572], ["Ga", 0.5, 0.0, 0.3572], ["Ga", 0.6667, 0.3333, 0.3572], ["Ga", 0.8333, 0.6667, 0.3572], ["Ga", 0.8333, 0.1667, 0.3572], ["N", 0.1667, 0.6667, 0.3442], ["N", 0.3333, 1.0, 0.3442], ["N", 0.1667, 0.1667, 0.3442], ["N", 0.3333, 0.5, 0.3442], ["N", 0.5, 0.8333, 0.3442], ["N", 0.5, 0.3333, 0.3442], ["N", 0.6667, 0.6667, 0.3442], ["N", 0.8333, 1.0, 0.3442], ["N", 0.6667, 0.1667, 0.3442], ["N", 0.8333, 0.5, 0.3442], ["N", 0.0, 0.8333, 0.3442], ["N", 1.0, 0.3333, 0.3442], ["H", 0.3333, 1.0, 0.3236], ["H", 0.1667, 0.1667, 0.3236], ["H", 0.3333, 0.5, 0.3236], ["H", 0.5, 0.8333, 0.3236], ["H", 0.6667, 0.6667, 0.3236], ["H", 0.6667, 0.1667, 0.3236], ["H", 0.8333, 0.5, 0.3236], ["H", 0.0, 0.8333, 0.3236], ["H", 1.0, 0.3333, 0.3236], ["Ga", 0.9977, 0.4948, 0.0001], ["Ga", 0.1576, 0.825, 0.9988], ["Ga", 0.9949, 0.9964, 0.9995], ["Ga", 0.161, 0.3292, 0.9996], ["Ga", 0.3279, 0.663, 0.0009], ["Ga", 0.3299, 0.1643, 0.9988], ["Ga", 0.4926, 0.4921, 0.9977], ["Ga", 0.6597, 0.8303, 0.0011], ["Ga", 0.4958, 0.9954, 0.9995], ["Ga", 0.6635, 0.3321, 0.0066], ["Ga", 0.835, 0.6676, 0.9975], ["Ga", 0.8314, 0.1662, 0.0072], ["N", 0.1607, 0.6621, 0.0136], ["N", 0.3277, 0.995, 0.0112], ["N", 0.161, 0.1622, 0.0122], ["N", 0.33, 0.4959, 0.0127], ["N", 0.4971, 0.8318, 0.0136], ["N", 0.4966, 0.3299, 0.0137], ["N", 0.6631, 0.6617, 0.0106], ["N", 0.8283, 0.997, 0.0136], ["N", 0.6637, 0.1654, 0.0144], ["N", 0.8317, 0.4995, 0.0124], ["N", 0.9953, 0.8324, 0.0131], ["N", 0.9972, 0.3302, 0.0151], ["Ga", 0.1664, 0.6668, 0.0524], ["Ga", 0.3318, 0.999, 0.0515], ["Ga", 0.1657, 0.1662, 0.0518], ["Ga", 0.3332, 0.4997, 0.052], ["Ga", 0.4995, 0.833, 0.0527], ["Ga", 0.4977, 0.3332, 0.0531], ["Ga", 0.6662, 0.6649, 0.0513], ["Ga", 0.8334, 0.9981, 0.0534], ["Ga", 0.6651, 0.1654, 0.0542], ["Ga", 0.8354, 0.5022, 0.0527], ["Ga", 0.9999, 0.8332, 0.0521], ["Ga", 0.0018, 0.3348, 0.0538], ["N", 0.0, 0.5, 0.0654], ["N", 0.1667, 0.8333, 0.0654], ["N", 0.0, 0.0, 0.0654], ["N", 0.1667, 0.3333, 0.0654], ["N", 0.3333, 0.6667, 0.0654], ["N", 0.3333, 0.1667, 0.0654], ["N", 0.5, 0.5, 0.0654], ["N", 0.6667, 0.8333, 0.0654], ["N", 0.5, 0.0, 0.0654], ["N", 0.6667, 0.3333, 0.0654], ["N", 0.8333, 0.6667, 0.0654], ["N", 0.8333, 0.1667, 0.0654], ["Ga", 0.0, 0.5, 0.105], ["Ga", 0.1667, 0.8333, 0.105], ["Ga", 0.0, 0.0, 0.105], ["Ga", 0.1667, 0.3333, 0.105], ["Ga", 0.3333, 0.6667, 0.105], ["Ga", 0.3333, 0.1667, 0.105], ["Ga", 0.5, 0.5, 0.105], ["Ga", 0.6667, 0.8333, 0.105], ["Ga", 0.5, 0.0, 0.105], ["Ga", 0.6667, 0.3333, 0.105], ["Ga", 0.8333, 0.6667, 0.105], ["Ga", 0.8333, 0.1667, 0.105], ["N", 0.1667, 0.6667, 0.1179], ["N", 0.3333, 1.0, 0.1179], ["N", 0.1667, 0.1667, 0.1179], ["N", 0.3333, 0.5, 0.1179], ["N", 0.5, 0.8333, 0.1179], ["N", 0.5, 0.3333, 0.1179], ["N", 0.6667, 0.6667, 0.1179], ["N", 0.8333, 1.0, 0.1179], ["N", 0.6667, 0.1667, 0.1179], ["N", 0.8333, 0.5, 0.1179], ["N", 0.0, 0.8333, 0.1179], ["N", 1.0, 0.3333, 0.1179], ["Ga", 0.1667, 0.6667, 0.1575], ["Ga", 0.3333, 1.0, 0.1575], ["Ga", 0.1667, 0.1667, 0.1575], ["Ga", 0.3333, 0.5, 0.1575], ["Ga", 0.5, 0.8333, 0.1575], ["Ga", 0.5, 0.3333, 0.1575], ["Ga", 0.6667, 0.6667, 0.1575], ["Ga", 0.8333, 1.0, 0.1575], ["Ga", 0.6667, 0.1667, 0.1575], ["Ga", 0.8333, 0.5, 0.1575], ["Ga", 0.0, 0.8333, 0.1575], ["Ga", 1.0, 0.3333, 0.1575], ["N", 0.0, 0.5, 0.1704], ["N", 0.1667, 0.8333, 0.1704], ["N", 0.0, 0.0, 0.1704], ["N", 0.1667, 0.3333, 0.1704], ["N", 0.3333, 0.6667, 0.1704], ["N", 0.3333, 0.1667, 0.1704], ["N", 0.5, 0.5, 0.1704], ["N", 0.6667, 0.8333, 0.1704], ["N", 0.5, 0.0, 0.1704], ["N", 0.6667, 0.3333, 0.1704], ["N", 0.8333, 0.6667, 0.1704], ["N", 0.8333, 0.1667, 0.1704], ["Ga", 0.0, 0.5, 0.21], ["Ga", 0.1667, 0.8333, 0.21], ["Ga", 0.0, 0.0, 0.21], ["Ga", 0.1667, 0.3333, 0.21], ["Ga", 0.3333, 0.6667, 0.21], ["Ga", 0.3333, 0.1667, 0.21], ["Ga", 0.5, 0.5, 0.21], ["Ga", 0.6667, 0.8333, 0.21], ["Ga", 0.5, 0.0, 0.21], ["Ga", 0.6667, 0.3333, 0.21], ["Ga", 0.8333, 0.6667, 0.21], ["Ga", 0.8333, 0.1667, 0.21], ["N", 0.1667, 0.6667, 0.2229], ["N", 0.3333, 1.0, 0.2229], ["N", 0.1667, 0.1667, 0.2229], ["N", 0.3333, 0.5, 0.2229], ["N", 0.5, 0.8333, 0.2229], ["N", 0.5, 0.3333, 0.2229], ["N", 0.6667, 0.6667, 0.2229], ["N", 0.8333, 1.0, 0.2229], ["N", 0.6667, 0.1667, 0.2229], ["N", 0.8333, 0.5, 0.2229], ["N", 0.0, 0.8333, 0.2229], ["N", 1.0, 0.3333, 0.2229], ["H", 0.3333, 1.0, 0.2436], ["H", 0.1667, 0.1667, 0.2436], ["H", 0.3333, 0.5, 0.2436], ["H", 0.5, 0.8333, 0.2436], ["H", 0.6667, 0.6667, 0.2436], ["H", 0.6667, 0.1667, 0.2436], ["H", 0.8333, 0.5, 0.2436], ["H", 0.0, 0.8333, 0.2436], ["H", 1.0, 0.3333, 0.2436], ["O", 0.4893, 0.4822, 0.6021], ["B", 0.2279, 0.1045, 0.6234], ["B", 0.3304, 0.9066, 0.7985], ["O", 0.6246, 0.164, 0.8392], ["B", 0.8659, 0.3339, 0.6155], ["O", 0.4954, 0.6157, 0.6696], ["O", 0.5613, 0.045, 0.9659], ["O", 0.241, 0.5476, 0.709], ["B", 0.2826, 0.7847, 0.8983], ["O", 0.5329, 0.7041, 0.9276], ["O", 0.2976, 0.49, 0.642], ["O", 0.507, 0.2243, 0.7306], ["O", 0.3224, 0.7703, 0.9231], ["O", 0.9977, 0.6028, 0.7528], ["B", 0.8573, 0.2108, 0.8679], ["B", 0.9938, 0.2846, 0.6641], ["O", 0.1526, 0.3544, 0.7562], ["O", 0.5226, 0.0298, 0.7235], ["B", 0.9379, 0.5499, 0.7771], ["B", 0.7978, 0.7941, 0.9055], ["O", 0.2764, 0.0399, 0.7239], ["O", 0.3316, 0.9182, 0.8881], ["B", 0.9944, 0.7157, 0.9497], ["O", 0.5583, 0.377, 0.7837], ["O", 0.3403, 0.1768, 0.7838], ["O", 0.4126, 0.1509, 0.6855], ["O", 0.1174, 0.7879, 0.9632], ["B", 0.2787, 0.508, 0.6154], ["B", 0.5075, 0.9012, 0.7245], ["O", 0.2189, 0.333, 0.8858], ["B", 0.9815, 0.8739, 0.8076], ["O", 0.3457, 0.7077, 0.9659], ["O", 0.0212, 0.5584, 0.7985], ["O", 0.0682, 0.1247, 0.8612], ["O", 0.8047, 0.3277, 0.6399], ["O", 0.8446, 0.1731, 0.841], ["B", 0.1007, 0.4366, 0.9545], ["B", 0.3633, 0.6607, 0.717], ["B", 0.0004, 0.6955, 0.7346], ["B", 0.6243, 0.8416, 0.9343], ["O", 0.8221, 0.0155, 0.6344], ["O", 0.2753, 0.9794, 0.8114], ["B", 0.6816, 0.4669, 0.7711], ["O", 0.7982, 0.478, 0.7825], ["B", 0.9799, 0.7344, 0.8987], ["B", 0.1731, 0.9185, 0.7123], ["O", 0.8643, 0.6676, 0.9611], ["B", 0.4248, 0.3106, 0.7745], ["O", 0.6327, 0.4455, 0.6325], ["O", 0.6782, 0.5401, 0.7494], ["O", 0.4753, 0.0671, 0.9241], ["O", 0.1283, 0.8027, 0.7277], ["O", 0.6101, 0.8809, 0.7346], ["B", 0.158, 0.0265, 0.6701], ["O", 0.1496, 0.792, 0.6034], ["B", 0.727, 0.1472, 0.8268], ["B", 0.4363, 0.043, 0.8977], ["O", 0.648, 0.8907, 0.6014], ["O", 0.2711, 0.7921, 0.6428], ["O", 0.4419, 0.5135, 0.8969], ["O", 0.0042, 0.6883, 0.9222], ["O", 0.3187, 0.6283, 0.603], ["O", 0.3286, 0.3098, 0.9246], ["B", 0.8269, 0.9121, 0.9517], ["B", 0.2403, 0.2665, 0.6922], ["O", 0.6475, 0.2108, 0.6768], ["B", 0.3785, 0.322, 0.9506], ["B", 0.1348, 0.2502, 0.6179], ["B", 0.2849, 0.8406, 0.6168], ["O", 0.6806, 0.6832, 0.8957], ["O", 0.3361, 0.1977, 0.9634], ["O", 0.6065, 0.2698, 0.6001], ["O", 0.1566, 0.1426, 0.6794], ["O", 0.0214, 0.2431, 0.6389], ["B", 0.5485, 0.6303, 0.9073], ["O", 0.1872, 0.529, 0.9351], ["O", 0.5046, 0.1478, 0.8791], ["O", 0.6265, 0.1641, 0.7635], ["O", 0.2256, 0.1535, 0.8254], ["O", 0.8988, 0.6957, 0.6039], ["O", 0.8608, 0.215, 0.6738], ["O", 0.9505, 0.972, 0.9628], ["B", 0.3997, 0.137, 0.713], ["B", 0.5893, 0.5297, 0.6215], ["B", 0.1025, 0.0811, 0.8387], ["O", 0.6002, 0.9461, 0.9268], ["B", 0.0923, 0.2391, 0.8763], ["O", 0.7073, 0.1013, 0.8011], ["O", 0.3429, 0.3827, 0.6799], ["B", 0.7677, 0.2481, 0.6632], ["O", 0.7447, 0.2067, 0.8809], ["B", 0.9109, 0.1319, 0.6202], ["O", 0.1834, 0.3781, 0.6022], ["B", 0.0144, 0.7185, 0.6167], ["O", 0.1773, 0.0055, 0.6435], ["O", 0.0205, 0.6785, 0.6425], ["O", 0.2461, 0.7663, 0.7954], ["O", 0.0936, 0.3908, 0.678], ["O", 0.2539, 0.0719, 0.5987], ["B", 0.0364, 0.3352, 0.7449], ["O", 0.4647, 0.9679, 0.7895], ["O", 0.8852, 0.6898, 0.7233], ["O", 0.9979, 0.9518, 0.8286], ["O", 0.9278, 0.8253, 0.9001], ["O", 0.2009, 0.6752, 0.8819], ["B", 0.143, 0.7008, 0.6538], ["O", 0.1358, 0.6256, 0.6763], ["B", 0.6247, 0.1754, 0.8667], ["O", 0.3722, 0.3701, 0.7577], ["O", 0.4014, 0.9186, 0.603], ["O", 0.7837, 0.886, 0.924], ["B", 0.5221, 0.1929, 0.6681], ["O", 0.642, 0.6628, 0.6315], ["B", 0.5827, 0.3095, 0.6241], ["O", 0.694, 0.862, 0.9634], ["O", 0.9944, 0.4552, 0.9646], ["O", 0.9781, 0.2539, 0.8819], ["B", 0.6915, 0.9137, 0.6271], ["O", 0.9264, 0.3166, 0.7356], ["O", 0.4966, 0.2055, 0.6418], ["B", 0.132, 0.6703, 0.8099], ["O", 0.7149, 0.7473, 0.7295], ["O", 0.1261, 0.915, 0.6867], ["B", 0.5394, 0.0135, 0.9393], ["O", 0.3859, 0.7933, 0.7144], ["O", 0.1336, 0.681, 0.8373], ["B", 0.1549, 0.5255, 0.6875], ["B", 0.2539, 0.3331, 0.7437], ["O", 0.2389, 0.2323, 0.628], ["O", 0.0185, 0.1283, 0.6025], ["O", 0.6075, 0.8394, 0.6488], ["B", 0.1127, 0.6852, 0.8638], ["O", 0.9453, 0.4538, 0.6027], ["O", 0.4639, 0.637, 0.7278], ["B", 0.5583, 0.142, 0.7399], ["B", 0.3778, 0.4927, 0.6634], ["B", 0.2819, 0.6643, 0.9414], ["O", 0.0073, 0.7054, 0.8734], ["B", 0.2845, 0.1052, 0.8067], ["B", 0.7595, 0.6551, 0.7343], ["O", 0.127, 0.3355, 0.964], ["O", 0.4657, 0.4509, 0.962], ["B", 0.5795, 0.7063, 0.6499], ["O", 0.9577, 0.7968, 0.7882], ["B", 0.5964, 0.0774, 0.785], ["B", 0.5958, 0.7507, 0.7311], ["O", 0.2219, 0.2689, 0.7194], ["O", 0.8455, 0.2028, 0.6048], ["B", 0.3288, 0.3868, 0.9034]]}, "structure_after_r2scan": {"lattice_angstrom": [[9.567, 5.524, 0.0], [-9.567, 5.524, 0.0], [0.0, 0.0, 49.469]], "sites_fractional": [["Ga", 0.9943, 0.4955, 0.5668], ["Ga", 0.1692, 0.838, 0.5665], ["Ga", 0.0062, 0.0165, 0.5677], ["Ga", 0.1704, 0.3409, 0.5643], ["Ga", 0.3325, 0.6642, 0.5669], ["Ga", 0.3315, 0.1626, 0.5674], ["Ga", 0.5007, 0.4987, 0.5655], ["Ga", 0.6648, 0.8362, 0.5677], ["Ga", 0.4893, 0.9895, 0.5698], ["Ga", 0.6589, 0.3275, 0.5665], ["Ga", 0.8438, 0.6728, 0.5689], ["Ga", 0.8315, 0.1675, 0.5661], ["N", 0.1626, 0.6641, 0.5547], ["N", 0.334, 0.9995, 0.5531], ["N", 0.1707, 0.174, 0.5537], ["N", 0.3374, 0.5026, 0.5525], ["N", 0.4971, 0.8303, 0.554], ["N", 0.4952, 0.329, 0.5532], ["N", 0.6733, 0.6709, 0.5562], ["N", 0.8353, 0.0026, 0.5546], ["N", 0.661, 0.1585, 0.5549], ["N", 0.8281, 0.499, 0.5546], ["N", 0.0044, 0.8453, 0.5552], ["N", 0.9994, 0.3329, 0.5533], ["Ga", 0.1664, 0.6661, 0.515], ["Ga", 0.3343, 0.0002, 0.5145], ["Ga", 0.1676, 0.1672, 0.5145], ["Ga", 0.3343, 0.5009, 0.5139], ["Ga", 0.4994, 0.8335, 0.515], ["Ga", 0.4988, 0.332, 0.5144], ["Ga", 0.6684, 0.6679, 0.5156], ["Ga", 0.8338, 0.0003, 0.5149], ["Ga", 0.6648, 0.1644, 0.5152], ["Ga", 0.8322, 0.4999, 0.515], ["Ga", 0.0008, 0.8354, 0.5152], ["Ga", 0.9997, 0.3334, 0.5142], ["N", 0.0, 0.5, 0.5017], ["N", 0.1667, 0.8333, 0.5017], ["N", 0.0, 0.0, 0.5017], ["N", 0.1667, 0.3333, 0.5017], ["N", 0.3333, 0.6667, 0.5017], ["N", 0.3333, 0.1667, 0.5017], ["N", 0.5, 0.5, 0.5017], ["N", 0.6667, 0.8333, 0.5017], ["N", 0.5, 0.0, 0.5017], ["N", 0.6667, 0.3333, 0.5017], ["N", 0.8333, 0.6667, 0.5017], ["N", 0.8333, 0.1667, 0.5017], ["Ga", 0.0, 0.5, 0.4622], ["Ga", 0.1667, 0.8333, 0.4622], ["Ga", 0.0, 0.0, 0.4622], ["Ga", 0.1667, 0.3333, 0.4622], ["Ga", 0.3333, 0.6667, 0.4622], ["Ga", 0.3333, 0.1667, 0.4622], ["Ga", 0.5, 0.5, 0.4622], ["Ga", 0.6667, 0.8333, 0.4622], ["Ga", 0.5, 0.0, 0.4622], ["Ga", 0.6667, 0.3333, 0.4622], ["Ga", 0.8333, 0.6667, 0.4622], ["Ga", 0.8333, 0.1667, 0.4622], ["N", 0.1667, 0.6667, 0.4492], ["N", 0.3333, 1.0, 0.4492], ["N", 0.1667, 0.1667, 0.4492], ["N", 0.3333, 0.5, 0.4492], ["N", 0.5, 0.8333, 0.4492], ["N", 0.5, 0.3333, 0.4492], ["N", 0.6667, 0.6667, 0.4492], ["N", 0.8333, 1.0, 0.4492], ["N", 0.6667, 0.1667, 0.4492], ["N", 0.8333, 0.5, 0.4492], ["N", 0.0, 0.8333, 0.4492], ["N", 1.0, 0.3333, 0.4492], ["Ga", 0.1667, 0.6667, 0.4097], ["Ga", 0.3333, 1.0, 0.4097], ["Ga", 0.1667, 0.1667, 0.4097], ["Ga", 0.3333, 0.5, 0.4097], ["Ga", 0.5, 0.8333, 0.4097], ["Ga", 0.5, 0.3333, 0.4097], ["Ga", 0.6667, 0.6667, 0.4097], ["Ga", 0.8333, 1.0, 0.4097], ["Ga", 0.6667, 0.1667, 0.4097], ["Ga", 0.8333, 0.5, 0.4097], ["Ga", 0.0, 0.8333, 0.4097], ["Ga", 1.0, 0.3333, 0.4097], ["N", 0.0, 0.5, 0.3967], ["N", 0.1667, 0.8333, 0.3967], ["N", 0.0, 0.0, 0.3967], ["N", 0.1667, 0.3333, 0.3967], ["N", 0.3333, 0.6667, 0.3967], ["N", 0.3333, 0.1667, 0.3967], ["N", 0.5, 0.5, 0.3967], ["N", 0.6667, 0.8333, 0.3967], ["N", 0.5, 0.0, 0.3967], ["N", 0.6667, 0.3333, 0.3967], ["N", 0.8333, 0.6667, 0.3967], ["N", 0.8333, 0.1667, 0.3967], ["Ga", 0.0, 0.5, 0.3572], ["Ga", 0.1667, 0.8333, 0.3572], ["Ga", 0.0, 0.0, 0.3572], ["Ga", 0.1667, 0.3333, 0.3572], ["Ga", 0.3333, 0.6667, 0.3572], ["Ga", 0.3333, 0.1667, 0.3572], ["Ga", 0.5, 0.5, 0.3572], ["Ga", 0.6667, 0.8333, 0.3572], ["Ga", 0.5, 0.0, 0.3572], ["Ga", 0.6667, 0.3333, 0.3572], ["Ga", 0.8333, 0.6667, 0.3572], ["Ga", 0.8333, 0.1667, 0.3572], ["N", 0.1667, 0.6667, 0.3442], ["N", 0.3333, 1.0, 0.3442], ["N", 0.1667, 0.1667, 0.3442], ["N", 0.3333, 0.5, 0.3442], ["N", 0.5, 0.8333, 0.3442], ["N", 0.5, 0.3333, 0.3442], ["N", 0.6667, 0.6667, 0.3442], ["N", 0.8333, 1.0, 0.3442], ["N", 0.6667, 0.1667, 0.3442], ["N", 0.8333, 0.5, 0.3442], ["N", 0.0, 0.8333, 0.3442], ["N", 1.0, 0.3333, 0.3442], ["H", 0.3333, 1.0, 0.3236], ["H", 0.1667, 0.1667, 0.3236], ["H", 0.3333, 0.5, 0.3236], ["H", 0.5, 0.8333, 0.3236], ["H", 0.6667, 0.6667, 0.3236], ["H", 0.6667, 0.1667, 0.3236], ["H", 0.8333, 0.5, 0.3236], ["H", 0.0, 0.8333, 0.3236], ["H", 1.0, 0.3333, 0.3236], ["Ga", 0.0016, 0.4973, 0.9996], ["Ga", 0.1626, 0.8286, 0.9991], ["Ga", 0.0001, 0.0001, 0.0001], ["Ga", 0.1644, 0.3338, 0.999], ["Ga", 0.3345, 0.666, 0.0019], ["Ga", 0.3339, 0.1689, 0.9985], ["Ga", 0.4957, 0.4962, 0.9976], ["Ga", 0.6626, 0.8334, 0.9992], ["Ga", 0.5035, 0.9992, 0.0], ["Ga", 0.6666, 0.3371, 0.0067], ["Ga", 0.8399, 0.6714, 0.9969], ["Ga", 0.8283, 0.1649, 0.0053], ["N", 0.1658, 0.6646, 0.0135], ["N", 0.334, 0.9993, 0.0107], ["N", 0.1655, 0.1671, 0.0121], ["N", 0.3331, 0.497, 0.0133], ["N", 0.5029, 0.8351, 0.0143], ["N", 0.4994, 0.3336, 0.0138], ["N", 0.6674, 0.6655, 0.0102], ["N", 0.8306, 0.9988, 0.013], ["N", 0.6657, 0.1706, 0.015], ["N", 0.8364, 0.5035, 0.0121], ["N", 0.9999, 0.8351, 0.0133], ["N", 0.9965, 0.3294, 0.0141], ["Ga", 0.1671, 0.667, 0.0524], ["Ga", 0.3329, 0.9997, 0.0513], ["Ga", 0.1664, 0.1671, 0.0517], ["Ga", 0.3335, 0.4994, 0.0522], ["Ga", 0.5008, 0.8333, 0.0529], ["Ga", 0.4979, 0.3336, 0.053], ["Ga", 0.6667, 0.6658, 0.0508], ["Ga", 0.833, 0.9984, 0.0528], ["Ga", 0.6657, 0.1661, 0.0542], ["Ga", 0.836, 0.503, 0.0525], ["Ga", 0.0, 0.8333, 0.0521], ["Ga", 0.0013, 0.3341, 0.0531], ["N", 0.0, 0.5, 0.0654], ["N", 0.1667, 0.8333, 0.0654], ["N", 0.0, 0.0, 0.0654], ["N", 0.1667, 0.3333, 0.0654], ["N", 0.3333, 0.6667, 0.0654], ["N", 0.3333, 0.1667, 0.0654], ["N", 0.5, 0.5, 0.0654], ["N", 0.6667, 0.8333, 0.0654], ["N", 0.5, 0.0, 0.0654], ["N", 0.6667, 0.3333, 0.0654], ["N", 0.8333, 0.6667, 0.0654], ["N", 0.8333, 0.1667, 0.0654], ["Ga", 0.0, 0.5, 0.105], ["Ga", 0.1667, 0.8333, 0.105], ["Ga", 0.0, 0.0, 0.105], ["Ga", 0.1667, 0.3333, 0.105], ["Ga", 0.3333, 0.6667, 0.105], ["Ga", 0.3333, 0.1667, 0.105], ["Ga", 0.5, 0.5, 0.105], ["Ga", 0.6667, 0.8333, 0.105], ["Ga", 0.5, 0.0, 0.105], ["Ga", 0.6667, 0.3333, 0.105], ["Ga", 0.8333, 0.6667, 0.105], ["Ga", 0.8333, 0.1667, 0.105], ["N", 0.1667, 0.6667, 0.1179], ["N", 0.3333, 1.0, 0.1179], ["N", 0.1667, 0.1667, 0.1179], ["N", 0.3333, 0.5, 0.1179], ["N", 0.5, 0.8333, 0.1179], ["N", 0.5, 0.3333, 0.1179], ["N", 0.6667, 0.6667, 0.1179], ["N", 0.8333, 1.0, 0.1179], ["N", 0.6667, 0.1667, 0.1179], ["N", 0.8333, 0.5, 0.1179], ["N", 0.0, 0.8333, 0.1179], ["N", 1.0, 0.3333, 0.1179], ["Ga", 0.1667, 0.6667, 0.1575], ["Ga", 0.3333, 1.0, 0.1575], ["Ga", 0.1667, 0.1667, 0.1575], ["Ga", 0.3333, 0.5, 0.1575], ["Ga", 0.5, 0.8333, 0.1575], ["Ga", 0.5, 0.3333, 0.1575], ["Ga", 0.6667, 0.6667, 0.1575], ["Ga", 0.8333, 1.0, 0.1575], ["Ga", 0.6667, 0.1667, 0.1575], ["Ga", 0.8333, 0.5, 0.1575], ["Ga", 0.0, 0.8333, 0.1575], ["Ga", 1.0, 0.3333, 0.1575], ["N", 0.0, 0.5, 0.1704], ["N", 0.1667, 0.8333, 0.1704], ["N", 0.0, 0.0, 0.1704], ["N", 0.1667, 0.3333, 0.1704], ["N", 0.3333, 0.6667, 0.1704], ["N", 0.3333, 0.1667, 0.1704], ["N", 0.5, 0.5, 0.1704], ["N", 0.6667, 0.8333, 0.1704], ["N", 0.5, 0.0, 0.1704], ["N", 0.6667, 0.3333, 0.1704], ["N", 0.8333, 0.6667, 0.1704], ["N", 0.8333, 0.1667, 0.1704], ["Ga", 0.0, 0.5, 0.21], ["Ga", 0.1667, 0.8333, 0.21], ["Ga", 0.0, 0.0, 0.21], ["Ga", 0.1667, 0.3333, 0.21], ["Ga", 0.3333, 0.6667, 0.21], ["Ga", 0.3333, 0.1667, 0.21], ["Ga", 0.5, 0.5, 0.21], ["Ga", 0.6667, 0.8333, 0.21], ["Ga", 0.5, 0.0, 0.21], ["Ga", 0.6667, 0.3333, 0.21], ["Ga", 0.8333, 0.6667, 0.21], ["Ga", 0.8333, 0.1667, 0.21], ["N", 0.1667, 0.6667, 0.2229], ["N", 0.3333, 1.0, 0.2229], ["N", 0.1667, 0.1667, 0.2229], ["N", 0.3333, 0.5, 0.2229], ["N", 0.5, 0.8333, 0.2229], ["N", 0.5, 0.3333, 0.2229], ["N", 0.6667, 0.6667, 0.2229], ["N", 0.8333, 1.0, 0.2229], ["N", 0.6667, 0.1667, 0.2229], ["N", 0.8333, 0.5, 0.2229], ["N", 0.0, 0.8333, 0.2229], ["N", 1.0, 0.3333, 0.2229], ["H", 0.3333, 1.0, 0.2436], ["H", 0.1667, 0.1667, 0.2436], ["H", 0.3333, 0.5, 0.2436], ["H", 0.5, 0.8333, 0.2436], ["H", 0.6667, 0.6667, 0.2436], ["H", 0.6667, 0.1667, 0.2436], ["H", 0.8333, 0.5, 0.2436], ["H", 0.0, 0.8333, 0.2436], ["H", 1.0, 0.3333, 0.2436], ["O", 0.4871, 0.4641, 0.6014], ["B", 0.2335, 0.1006, 0.6252], ["B", 0.3484, 0.9277, 0.8026], ["O", 0.6434, 0.2022, 0.8456], ["B", 0.8713, 0.3343, 0.6158], ["O", 0.5137, 0.6026, 0.669], ["O", 0.6078, 0.0299, 0.9696], ["O", 0.2727, 0.5526, 0.7067], ["B", 0.3334, 0.83, 0.9044], ["O", 0.5636, 0.7193, 0.9227], ["O", 0.3129, 0.4895, 0.642], ["O", 0.5218, 0.2129, 0.7332], ["O", 0.3614, 0.8064, 0.9297], ["O", 0.0089, 0.619, 0.7627], ["B", 0.8941, 0.2724, 0.8701], ["B", 0.0053, 0.2889, 0.6651], ["O", 0.2053, 0.3747, 0.7571], ["O", 0.5559, 0.0335, 0.7221], ["B", 0.9578, 0.5548, 0.7868], ["B", 0.8387, 0.8087, 0.9048], ["O", 0.2954, 0.0216, 0.7266], ["O", 0.3797, 0.9646, 0.8954], ["B", 0.0102, 0.7213, 0.9496], ["O", 0.5753, 0.3446, 0.7888], ["O", 0.3348, 0.1903, 0.792], ["O", 0.4243, 0.148, 0.6882], ["O", 0.1325, 0.7944, 0.9634], ["B", 0.2862, 0.5022, 0.6158], ["B", 0.5285, 0.9016, 0.7264], ["O", 0.255, 0.3742, 0.8857], ["B", 0.9856, 0.8629, 0.8236], ["O", 0.3824, 0.6976, 0.9672], ["O", 0.0494, 0.5716, 0.8071], ["O", 0.0783, 0.1528, 0.8682], ["O", 0.8094, 0.3272, 0.6401], ["O", 0.8693, 0.2235, 0.844], ["B", 0.1199, 0.4595, 0.954], ["B", 0.3921, 0.6635, 0.7163], ["B", 0.0107, 0.7135, 0.7451], ["B", 0.6582, 0.851, 0.9319], ["O", 0.8195, 0.0212, 0.6362], ["O", 0.2949, 0.9936, 0.8183], ["B", 0.7033, 0.4479, 0.7797], ["O", 0.8195, 0.4614, 0.7921], ["B", 0.0197, 0.7527, 0.8987], ["B", 0.1872, 0.9051, 0.7145], ["O", 0.8793, 0.6771, 0.9606], ["B", 0.4433, 0.3019, 0.7795], ["O", 0.6347, 0.438, 0.6324], ["O", 0.7079, 0.5328, 0.7595], ["O", 0.5352, 0.1024, 0.9311], ["O", 0.1261, 0.7864, 0.7295], ["O", 0.6014, 0.8744, 0.7451], ["B", 0.1782, 0.0196, 0.6724], ["O", 0.1533, 0.789, 0.604], ["B", 0.7435, 0.1875, 0.8317], ["B", 0.4852, 0.0886, 0.9052], ["O", 0.6593, 0.8926, 0.6017], ["O", 0.2771, 0.7856, 0.6428], ["O", 0.4911, 0.5154, 0.8962], ["O", 0.0229, 0.6942, 0.9224], ["O", 0.3228, 0.6212, 0.6029], ["O", 0.3447, 0.319, 0.924], ["B", 0.8517, 0.9159, 0.9515], ["B", 0.2618, 0.2592, 0.6935], ["O", 0.663, 0.2281, 0.6789], ["B", 0.39, 0.3282, 0.9502], ["B", 0.134, 0.2433, 0.619], ["B", 0.2888, 0.8359, 0.6171], ["O", 0.7255, 0.6935, 0.8952], ["O", 0.3427, 0.2024, 0.963], ["O", 0.6024, 0.2594, 0.6005], ["O", 0.1707, 0.1306, 0.6829], ["O", 0.0239, 0.2444, 0.6393], ["B", 0.59, 0.6399, 0.9052], ["O", 0.2058, 0.5578, 0.9351], ["O", 0.5457, 0.2002, 0.888], ["O", 0.6582, 0.1594, 0.7634], ["O", 0.2385, 0.1588, 0.8353], ["O", 0.9038, 0.6913, 0.6043], ["O", 0.8745, 0.2298, 0.6755], ["O", 0.9735, 0.9848, 0.9631], ["B", 0.4152, 0.1268, 0.7156], ["B", 0.5896, 0.5183, 0.6205], ["B", 0.1154, 0.0937, 0.8485], ["O", 0.641, 0.9633, 0.9261], ["B", 0.1215, 0.2837, 0.8786], ["O", 0.7172, 0.1315, 0.8068], ["O", 0.3536, 0.3696, 0.6783], ["B", 0.7798, 0.2595, 0.6646], ["O", 0.7883, 0.2736, 0.8847], ["B", 0.9109, 0.1323, 0.6211], ["O", 0.1891, 0.3714, 0.6028], ["B", 0.0189, 0.7148, 0.6176], ["O", 0.1967, 0.0031, 0.6453], ["O", 0.0269, 0.6775, 0.6435], ["O", 0.2634, 0.7881, 0.7977], ["O", 0.1129, 0.3909, 0.6782], ["O", 0.2569, 0.0723, 0.5997], ["B", 0.0928, 0.3656, 0.7461], ["O", 0.4781, 0.997, 0.7917], ["O", 0.9045, 0.7433, 0.7426], ["O", 0.0111, 0.9583, 0.8415], ["O", 0.9701, 0.8463, 0.899], ["O", 0.265, 0.7233, 0.8869], ["B", 0.15, 0.6973, 0.6547], ["O", 0.1437, 0.6199, 0.6766], ["B", 0.6599, 0.2287, 0.8728], ["O", 0.413, 0.364, 0.759], ["O", 0.4041, 0.9129, 0.6029], ["O", 0.8171, 0.896, 0.9232], ["B", 0.533, 0.196, 0.6703], ["O", 0.6434, 0.6548, 0.6283], ["B", 0.5843, 0.3005, 0.625], ["O", 0.7155, 0.8548, 0.9618], ["O", 0.0097, 0.472, 0.9639], ["O", 0.0212, 0.3207, 0.8821], ["B", 0.6953, 0.9117, 0.6279], ["O", 0.9881, 0.3589, 0.7366], ["O", 0.5038, 0.2003, 0.6438], ["B", 0.1685, 0.6878, 0.815], ["O", 0.701, 0.7402, 0.7551], ["O", 0.1498, 0.9063, 0.6882], ["B", 0.5884, 0.0266, 0.9423], ["O", 0.4244, 0.7978, 0.7112], ["O", 0.2047, 0.7007, 0.8416], ["B", 0.1748, 0.5264, 0.6873], ["B", 0.2974, 0.3387, 0.7451], ["O", 0.2332, 0.222, 0.6304], ["O", 0.0164, 0.1223, 0.6036], ["O", 0.6138, 0.8279, 0.6489], ["B", 0.1751, 0.7161, 0.8672], ["O", 0.9498, 0.4538, 0.6028], ["O", 0.479, 0.6361, 0.7319], ["B", 0.585, 0.1385, 0.7404], ["B", 0.3913, 0.4837, 0.6632], ["B", 0.3137, 0.6825, 0.9435], ["O", 0.0625, 0.7311, 0.8741], ["B", 0.2952, 0.1159, 0.8152], ["B", 0.7725, 0.6698, 0.7527], ["O", 0.1505, 0.361, 0.9633], ["O", 0.4779, 0.456, 0.9619], ["B", 0.5891, 0.6959, 0.6488], ["O", 0.9534, 0.7717, 0.8065], ["B", 0.6148, 0.0969, 0.7879], ["B", 0.5932, 0.7461, 0.7444], ["O", 0.2624, 0.2737, 0.7208], ["O", 0.8498, 0.2039, 0.6048], ["B", 0.3627, 0.404, 0.9028]]}, "definitions": "The barrier for holes is the channel's valence edge less the insulator's, and that for electrons is the insulator's conduction edge less the channel's. By our own rule, the glass's valence edge passes over one filled level for every 20 anions, which in oxides usually puts it 0.2 to 0.7 eV under the highest, and with nitrogen can put it further. Its conduction edge passes over up to as many empty levels that are spread over fewer than ten atoms.", "run_times": ["r²SCAN and HSE06 on the channel's crystal (4 atoms): 11 s on 16 vCPUs (Intel Xeon).", "melt, quench and vibrations of the glass with PET-MAD, 6 runs (130 atoms): 1,594 to 1,760 s each on 4 vCPUs (Intel Xeon).", "r²SCAN relaxation of the glass in the DFT code, 6 runs (130 atoms): 505 to 1,236 s each on 16 vCPUs (AMD EPYC, Intel Xeon).", "levels of the glass in the DFT code, once with HSE06 and twice with dielectric-dependent PBE0, 6 runs (130 atoms): 222 to 370 s each on 16 vCPUs (AMD EPYC, Intel Xeon).", "melt and quench of the insulator on the channel with PET-MAD, 10 runs (317 atoms): 855 to 2,147 s each on 16 vCPUs (AMD EPYC, Intel Xeon).", "r²SCAN relaxation of the stack in the DFT code, 10 runs (407 atoms): 371 to 999 s each on 16 vCPUs (AMD EPYC, Intel Xeon)."]}